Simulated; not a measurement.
{"formula": "Ni2MnFe3(PO4)6", "space_group": "R3", "property": "electric field gradients and quadrupole couplings", "method": {"name": "r²SCAN+U (U = 2.4 eV on Ni, 1.7 eV on Mn and 2.5 eV on Fe)", "program": "our DFT code", "known_error": "In our tests on 74 crystals, none a known magnet or with a U, 83 quadrupole couplings lay typically 10% from the measured ones, but small ones can be far off, and in four salts with nearly degenerate d orbitals Fe's Mössbauer splittings were mostly 1.6 to 3 times too large."}, "notes": ["The gradients are for atoms at rest. Vzz is the tensor's principal value of largest size. A coupling is the size of eQVzz/h, for the isotope's tabulated quadrupole moment Q (Stone, IAEA, INDC(NDS)-0833, 2021). A site's number counts its element's sites in the structure's order.", "The gradients are those of the magnetic state, whose order, uneven filling of the orbitals or slight distortion can give a site a gradient or an asymmetry that the structure's symmetry forbids. Where it makes a site's atoms differ, the largest is given. An NQR line leaves out the hyperfine field of that order, which would split it.", "The remaining notes are on the crystal's structure and ground state.", "A non-collinear magnetic order, of which none was calculated, may be lower.", "r²SCAN+U can choose the wrong magnetic order, or give one to a crystal that really has none."], "caution": "Some of these results are doubtful; see the notes after them.", "values": {"sites": {"Ni1": {"Vzz_1e21_V_per_m2": 0.15, "asymmetry": 0.0, "isotope": "61Ni", "quadrupole_coupling_size_MHz": 0.597, "highest_NQR_line_MHz": 0.299}, "Ni2": {"Vzz_1e21_V_per_m2": 0.05, "asymmetry": 0.0, "isotope": "61Ni", "quadrupole_coupling_size_MHz": 0.215, "highest_NQR_line_MHz": 0.107}, "Mn": {"Vzz_1e21_V_per_m2": 1.02, "asymmetry": 0.0, "Vzz_axis": "along c", "isotope": "55Mn", "quadrupole_coupling_size_MHz": 8.14, "highest_NQR_line_MHz": 2.44}, "Fe1": {"Vzz_1e21_V_per_m2": 0.88, "asymmetry": 0.0}, "Fe2": {"Vzz_1e21_V_per_m2": 1.83, "asymmetry": 0.0}, "Fe3": {"Vzz_1e21_V_per_m2": 1.24, "asymmetry": 0.0}, "P1": {"Vzz_1e21_V_per_m2": 1.48, "asymmetry": 0.64}, "P2": {"Vzz_1e21_V_per_m2": 1.88, "asymmetry": 0.5}, "O1": {"Vzz_1e21_V_per_m2": 10.1, "asymmetry": 0.17, "isotope": "17O", "quadrupole_coupling_size_MHz": 6.22, "highest_NQR_line_MHz": 1.86}, "O2": {"Vzz_1e21_V_per_m2": 9.81, "asymmetry": 0.29, "isotope": "17O", "quadrupole_coupling_size_MHz": 6.07, "highest_NQR_line_MHz": 1.79}, "O3": {"Vzz_1e21_V_per_m2": 10.1, "asymmetry": 0.22, "isotope": "17O", "quadrupole_coupling_size_MHz": 6.26, "highest_NQR_line_MHz": 1.86}, "O4": {"Vzz_1e21_V_per_m2": -9.58, "asymmetry": 0.85, "isotope": "17O", "quadrupole_coupling_size_MHz": 5.93, "highest_NQR_line_MHz": 1.61}, "O5": {"Vzz_1e21_V_per_m2": 9.79, "asymmetry": 0.77, "isotope": "17O", "quadrupole_coupling_size_MHz": 6.06, "highest_NQR_line_MHz": 1.67}, "O6": {"Vzz_1e21_V_per_m2": 12.7, "asymmetry": 0.18, "isotope": "17O", "quadrupole_coupling_size_MHz": 7.84, "highest_NQR_line_MHz": 2.34}, "O7": {"Vzz_1e21_V_per_m2": 9.34, "asymmetry": 0.85, "isotope": "17O", "quadrupole_coupling_size_MHz": 5.78, "highest_NQR_line_MHz": 1.57}, "O8": {"Vzz_1e21_V_per_m2": -11.2, "asymmetry": 0.77, "isotope": "17O", "quadrupole_coupling_size_MHz": 6.95, "highest_NQR_line_MHz": 1.91}}}, "structure": {"cell": {"a": 8.494, "c": 20.308}, "sites": [["Ni", "3a", 0, 0, -0.0004], ["Ni", "3a", 0, 0, 0.4993], ["Mn", "3a", 0, 0, 0.6416], ["Fe", "3a", 0, 0, 0.1434], ["Fe", "3a", 0, 0, 0.3572], ["Fe", "3a", 0, 0, 0.8561], ["P", "9b", 0.002, 0.293, 0.7491], ["P", "9b", 0.0015, 0.7038, 0.2513], ["O", "9b", 0.0024, 0.8018, 0.189], ["O", "9b", 0.0028, 0.8029, 0.3132], ["O", "9b", 0.0184, 0.2039, 0.8113], ["O", "9b", 0.0089, 0.831, 0.9255], ["O", "9b", 0.0238, 0.1874, 0.4256], ["O", "9b", 0.1478, 0.4746, 0.3539], ["O", "9b", 0.168, 0.484, 0.739], ["O", "9b", 0.1743, 0.6832, 0.244]], "relaxed_in": "r²SCAN+U (U = 2.4 eV on Ni, 1.7 eV on Mn and 2.5 eV on Fe)", "starting_structure": "a calculated one from the Materials Project"}, "ground_state": {"method": "r²SCAN+U", "program": "our DFT code", "energy_above_hull_meV_per_atom": 45, "magnetic_order": "ferromagnetic", "kind_of_order_is_decided_in_this_method": false}, "notes_on_the_results": {"notes": ["By Löwdin's projections, Mn's d orbitals hold 4.88 electrons, and dxy + dx²−y² − (dxz + dyz)/2 − dz² is +0.03, with z along the axis of Vzz. These counts move charge from anions to cations, so they compare only between sites with like neighbours, and to about 0.03 electron. A positive imbalance makes Vzz more positive, but uneven p orbitals, which aren't counted, often outweigh it.", "The gradient at Ni1 and Ni2 is less sure than the known error says. In our repeats of gradients over 0.3 × 10²¹ V/m² that passed our other checks, our DFT code's and VASP's sizes differed by over a quarter at 17 of 48 sites of Ni and 12 of 44 of Ir, against 4% of all others.", "At Ni1, Ni2, Fe1, Fe2, Fe3, P1, P2, O1, O2, O3, O4, O5, O6, O7 and O8, a coarser mesh of k-points may change the gradient by up to a quarter, or by 0.04 × 10²¹ V/m² where it is small.", "Where the asymmetry is near 1, Vzz's sign and axis say little.", "The remaining notes are on the crystal's structure and ground state.", "The magnetic order is undecided, since the lowest states are too close to rank with confidence.", "The electrons with a U may settle in several states, and this is the lowest that a search found in this cell.", "The ground state's Fermi level lies about 0.1 eV below a gap of about 1.7 eV, with 1 hole between them for every 36 atoms. A functional without exact exchange, or a high symmetry, can spread out a carrier that the real crystal traps.", "The crystal comes out as a metal with its U, which suits insulators: a U favours moments, and an order of charges or orbitals that would open a gap can be missed."]}, "run_times": {"this_property": ["Our DFT code, r²SCAN+U single point with electric field gradients, 2 runs (36 atoms, spin-polarised): 99 s (5×5×5 k-mesh) and 3.5 min (6×6×6 k-mesh) on 16 vCPUs (AMD EPYC).", "Our DFT code, r²SCAN+U single point (36 atoms, 6×6×6 k-mesh, spin-polarised): 3.1 min on 16 vCPUs (AMD EPYC).", "Together these used 2.2 vCPU-hours."]}}